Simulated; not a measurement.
{"formula": "CsRb2Ca2Cl7", "space_group": "I4/mmm", "property": "spin–orbit splittings at the band edges", "method": {"name": "r²SCAN with spin–orbit coupling", "program": "dft", "known_error": "In our tests on 11 semiconductors with no atom heavier than tellurium, r²SCAN's split-off energies were typically 5% under the measured ones (in Carrier and Wei, arXiv:cond-mat/0403409), while its gaps are usually too narrow, and its spin splittings have had only one test against measurement (Sakano et al., arXiv:1205.3005)."}, "notes": ["The bands, and so the gap, were made self-consistent with spin–orbit coupling, with no atom moved.", "The crystal has an inversion, which with time reversal keeps every level twofold, so no band's spins are split.", "Coordinates of k are in the reciprocal axes of the conventional cell.", "The remaining notes are on the crystal's structure and ground state.", "The gap of a halide in r²SCAN+rVV10 is typically 25 to 35% too narrow, by our tests."], "values": {"r²SCAN_gap_without_the_coupling_eV": 5.84, "r²SCAN_gap_with_the_coupling_eV": 5.83, "valence_top_at": "zone-boundary point k = (0.5, 0.5, 0)", "conduction_bottom_at": "Γ", "valence_spin_splitting_meV": 0, "valence_spin_splitting_coefficient_α_eV_Å": 0, "conduction_spin_splitting_meV": 0, "conduction_spin_splitting_coefficient_α_eV_Å": 0}, "structure": {"cell": {"a": 5.328, "c": 26.97}, "sites": [["Cs", "2a", 0, 0, 0], ["Rb", "4e", 0, 0, 0.1823], ["Ca", "4e", 0, 0, 0.3991], ["Cl", "2b", 0, 0, 0.5], ["Cl", "4e", 0, 0, 0.3004], ["Cl", "8g", 0, 0.5, 0.0981]], "relaxed_in": "r²SCAN+rVV10", "starting_structure": "a calculated one from the Alexandria database"}, "ground_state": {"method": "r²SCAN+rVV10", "program": "dft", "energy_above_hull_meV_per_atom": 13, "magnetic_order": "none"}, "notes_on_the_results": {"notes": ["Without the coupling, neither edge is a threefold level that lies clear of the other bands, so no split-off energy is given."]}, "run_times": {"this_property": ["r²SCAN single point, 2 runs (12 atoms): 8 s (25 k-points) and 12 s (100 k-points) on 4 vCPUs (Intel Xeon).", "r²SCAN single point with band energies, 2 runs (12 atoms, 25 k-points): 12 s (bands at 7 k-points) and 22 s (bands at 30 k-points) on 4 vCPUs (Intel Xeon).", "r²SCAN+SOC single point with band energies (12 atoms, 25 k-points, with a search for the band edges over many further k-points): 17 s on 16 vCPUs (Intel Xeon).", "Together these used 8.1 vCPU-minutes."]}}